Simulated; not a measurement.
{"formula": "Ba2LuRhO6", "space_group": "Fm-3m", "property": "band gap", "method": {"name": "HSE06, without phonons or spin–orbit coupling", "program": "dft", "known_error": "In our one test on a magnet of a 4d or 5d metal HSE06's gap was about 2 eV wider than the measured one, and in 44 magnetic insulators of 3d metals it missed by 0.7 eV on average."}, "notes": ["The least direct gap is taken within one spin.", "HSE06's band edges were sought on its k-mesh, at points where the ground state's bands lie at or near their edges, and where its own levels pointed to a narrower gap. So a place that symmetry doesn't fix is usually taken from those bands, and is only rough.", "Coordinates of k are in the reciprocal axes of the conventional cell.", "The remaining notes are on the crystal's structure and ground state.", "Without a U, r²SCAN can turn an insulating oxide or halide with moments into a metal.", "r²SCAN can give a metal moments that are too large, or that the real one lacks, and can choose the wrong order."], "caution": "Some of these results are doubtful; see the notes after them.", "values": {"band_gap_eV": 0.98, "gap_type": "indirect", "valence_top_at": "near k = (0.6, 0.6, 0.2)", "conduction_bottom_at": "Γ", "least_direct_gap_eV": 1.31, "least_direct_gap_at": "near k = (0.6, 0.2, 0.2)"}, "structure": {"cell": {"a": 8.262}, "sites": [["Ba", "8c", 0.25, 0.25, 0.25], ["Lu", "4a", 0, 0, 0], ["Rh", "4b", 0.5, 0.5, 0.5], ["O", "24e", 0.2625, 0, 0]], "relaxed_in": "r²SCAN", "starting_structure": "a calculated one from the Alexandria database"}, "ground_state": {"method": "r²SCAN", "program": "dft", "energy_above_hull_meV_per_atom": 0, "band_gap_eV": 0.0, "magnetic_order": "ferromagnetic"}, "notes_on_the_results": {"notes": ["Both edges belong to the minority spin.", "HSE06's state is the lower of two that were found with the d or f orbitals filled differently, by 25 meV per atom.", "HSE06 can hold up moments and open a false gap in a compound of a 4d or 5d metal that is really a metal, as many ruthenates and molybdates are.", "The structure was relaxed as a metal's, since r²SCAN leaves it no gap.", "The remaining notes are on the crystal's structure and ground state.", "The Rh ions lie on a symmetry axis and, by a rough count from the net moment, may have their d level partly filled. Uniform strains that split it led to no clearly lower state, but no run started from a Jahn–Teller distortion that alternates from ion to ion. So r²SCAN could have missed a gap that needs such a distortion, or an order of the orbitals or charges.", "The ground state leaves out spin–orbit coupling, which is strong on Rh, and can change or remove the moments, and with them the order and any gap."]}, "run_times": {"this_property": ["HSE06 single point with band energies (10 atoms, 5×5×5 k-mesh, bands at 5 k-points, spin-polarised): 1.9 min on 16 vCPUs (Intel Xeon).", "PBEsol+U single point, 3 runs (10 atoms, 16 k-points, spin-polarised): 6 to 9 s each on 4 vCPUs (Intel Xeon), summing to 23 s.", "PBEsol+U search for the lowest filling of the orbitals (10 atoms, 16 k-points, spin-polarised, light settings): 85 s on 4 vCPUs (Intel Xeon).", "PBEsol+U single point (10 atoms, 16 k-points, spin-polarised): 6 s on 4 vCPUs (Intel Xeon).", "HSE06 single point with band energies (10 atoms, 5×5×5 k-mesh, bands at 5 k-points, spin-polarised): 76 s on 16 vCPUs (Intel Xeon).", "Together these used 58 vCPU-minutes."]}}